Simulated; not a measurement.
{"material": "amorphous Ta₄₂Ti₂₇Zr₂₁Hf₁₀ oxide", "nominal_atomic_percent": {"Hf": 3.12, "O": 68.85, "Ta": 13.08, "Ti": 8.41, "Zr": 6.54}, "how_its_cells_were_made": "The learned potential PET-MAD-S 1.6 cooled 6 melts of about 100 atoms (starting temperature 4000 to 4400 K) at 88 to 98 K/ps, with its pressure corrected to DFT's, to 45% of their starting temperature, and then to 300 K in a few ps. VASP, in r²SCAN+rVV10 without spin, then relaxed each glass's atoms and volume at 0 K. Springs kept the hot anions from pairing. So fast a quench leaves more disorder than a real glass has, and the composition may really crystallise or unmix.", "cell": "Number 4 of 6. One cell's values scatter about the glass's.", "atoms_in_the_cell": {"Hf": 3, "O": 66, "Ta": 12, "Ti": 9, "Zr": 6}, "structure": {"method": "A learned potential's quench, last relaxed in r²SCAN+rVV10 by our DFT code.", "cubic_cell_side_angstrom": 10.535, "positions_angstrom": {"Hf": [[4.56, 10.38, 4.6], [7.02, 1.34, 2.08], [9.84, 6.74, 1.23]], "O": [[9.33, 8.02, 8.61], [5.54, 1.16, 0.69], [6.53, 9.19, 7.98], [7.69, 7.51, 6.55], [2.54, 10.46, 4.11], [4.29, 3.57, 0.77], [7.7, 3.33, 1.68], [10.11, 6.69, 6.33], [0.56, 1.24, 4.78], [3.23, 9.47, 6.25], [8.74, 5.33, 8.38], [1.42, 4.58, 1.49], [9.86, 2.5, 6.92], [3.61, 4.82, 3.14], [0.75, 4.88, 8.36], [4.28, 0.14, 9.11], [6.03, 8.79, 0.1], [6.45, 4.36, 9.7], [2.92, 7.01, 1.85], [0.13, 0.27, 10.19], [6.04, 0.01, 3.28], [8.57, 8.38, 1.36], [0.6, 8.37, 1.31], [1.58, 7.89, 7.69], [6.2, 1.79, 8.68], [2.7, 1.24, 1.26], [0.4, 4.92, 4.75], [9.74, 4.77, 0.53], [3.84, 1.84, 3.57], [8.37, 0.21, 8.55], [4.46, 3.77, 5.79], [1.79, 2.78, 9.65], [6.41, 2.66, 3.76], [5.9, 9.05, 5.31], [3.34, 5.8, 9.74], [8.16, 5.37, 5.12], [0.41, 6.64, 3.02], [7.89, 6.25, 0.22], [8.49, 0.16, 2.97], [1.8, 0.27, 7.88], [0.59, 6.68, 10.1], [8.67, 5.75, 2.74], [1.79, 3.08, 6.52], [7.99, 0.44, 0.53], [5.94, 5.1, 3.62], [10.17, 10.04, 7.03], [5.31, 6.19, 1.23], [4.14, 7.88, 7.7], [9.07, 3.11, 4.18], [4.66, 6.91, 5.29], [1.22, 8.36, 5.1], [0.76, 10.3, 2.71], [5.08, 1.18, 6.1], [8.89, 8.12, 4.12], [2.67, 5.63, 6.81], [3.9, 8.6, 3.4], [4.03, 3.24, 8.47], [2.58, 6.61, 4.21], [0.22, 2.05, 1.76], [9.46, 2.8, 9.71], [8.1, 10.16, 5.66], [7.01, 3.6, 6.77], [5.95, 6.0, 7.4], [1.63, 3.17, 3.72], [2.74, 8.67, 10.03], [6.29, 7.71, 2.97]], "Ta": [[8.4, 9.19, 7.33], [6.82, 7.53, 1.13], [1.87, 1.39, 2.95], [0.1, 3.01, 5.32], [2.82, 7.28, 6.07], [7.74, 4.21, 3.38], [0.08, 6.69, 8.1], [0.45, 3.28, 0.39], [3.1, 9.44, 8.36], [4.53, 6.73, 3.26], [4.69, 3.49, 4.02], [5.47, 2.63, 7.2]], "Ti": [[1.65, 5.05, 3.28], [8.26, 4.42, 9.93], [2.33, 7.02, 0.1], [2.3, 4.07, 7.86], [5.83, 7.79, 6.74], [7.56, 9.47, 4.13], [7.54, 5.39, 6.92], [4.87, 4.96, 10.42], [9.57, 6.51, 4.51]], "Zr": [[9.82, 10.13, 1.31], [1.28, 10.22, 5.89], [1.79, 8.44, 3.06], [6.56, 0.06, 9.64], [10.21, 1.1, 8.49], [3.84, 1.89, 10.29]]}}, "density": {"method": "The volume that VASP's r²SCAN+rVV10 gave after the learned potential's quench.", "known_error": "It was 4% from the measured density (root mean square) in 45 oxide glasses and dense films.", "g_per_cm3": 6.73}, "thermal_conductivity": {"method": "Calculated by the harmonic theory of Allen and Feldman, in r²SCAN+rVV10 without spin, by our plane-wave PAW DFT code. That relaxed the cell's atoms again at its volume, to 0.003 eV/Å, and found its force constants by perturbation theory, at 500 eV and Γ. They were interpolated to 4×4×4 wavevectors, with the long-ranged forces of the Born charges. A mode's diffusivity sums its couplings to the others by the heat flux, and we gave that sum's delta function a Gaussian's standard deviation of 1.2 meV, which is four spacings of the lower half of the modes. The modes have Bose–Einstein statistics, and the structure is frozen at every temperature. Anharmonicity, the long free paths of sound waves, any electrons' heat and a film's interfaces are left out.", "known_error": "It usually reads low, and it failed its check on films. For about 55 bulk oxide glasses at room temperature, it gave a median 0.8 of the measured value, and 0.65 to 1.1 for eight in ten. About a quarter of those were measured as diffusivities, which we multiplied by our own heat capacities. For 19 oxide and nitride films the median was 0.8 too, but that range was 0.5 to 1.6, and it predicted the changes between one laboratory's films no better than assuming none. In–Zn and In–Ga–Zn oxides read 0.45 to 0.75, and no oxide of Hf or Zr could be checked. Other temperatures are nearly unchecked, and the cold values can be much lower still, as Si₃N₄'s was at 100 K.", "at_300_k_w_per_m_k": 0.9, "along_x_y_and_z_at_300_k_w_per_m_k": [0.91, 0.893, 0.897], "by_temperature_w_per_m_k": {"100 K": 0.424, "150 K": 0.598, "200 K": 0.73, "250 K": 0.828, "300 K": 0.9, "400 K": 0.994, "500 K": 1.05, "600 K": 1.08}}, "dielectric_response": {"method": "Perturbation theory in r²SCAN+rVV10 by our DFT code, on a shifted 2×2×2 mesh, with the ions' part from the harmonic modes at Γ. One soft mode can dominate that part in a cell.", "known_error": "These weren't themselves checked against measurements. In 356 oxide cells both constants were a median 2% above those of a method in VASP, whose static constant erred by about 25% against measured oxides. That one was 1.6 to 1.8 times too high for five of nine films with much La or Zr, and only 0.4 to 0.6 of the four highest measured constants, those of Nb₂O₅, SrTa₂O₆, LaLuO₃ and a bismuth borate.", "electronic_dielectric_constant": 4.87, "static_dielectric_constant": 21.3, "mean_born_charges_e": {"Hf": 5.31, "O": -2.54, "Ta": 6.04, "Ti": 5.07, "Zr": 5.63}}, "run_times": ["r²SCAN+rVV10 relaxation, perturbation theory with a field and Allen–Feldman sums in our DFT code (96 atoms): 394 s on 16 vCPUs (AMD EPYC)."]}